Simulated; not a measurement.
{"conductor": "Ni (fcc)", "space_group": "Fm-3m (225)", "shape": "a free-standing (110) film", "atoms_in_the_bare_cut's_repeat": "Ni15", "nominal_thickness_nm_at_PBEsol's_lattice": 1.84, "series": ["The (110) films of Ni (fcc)", "Conductors' bare films of about 1.8 nm in thickness"], "about": "The ballistic conductance counts the channels that are open along the current, with the atoms at rest. It's the most that this perfect periodic structure could pass, with ideal contacts, and isn't a resistivity: a real line conducts far less once it's longer than a mean free path, and roughness can scatter its surface's states most.", "method": "Plane-wave PAW DFT in VASP, in PBEsol, r²SCAN and RPBE, at 450 eV, with the datasets Ni, about 15 Å of vacuum and no dipole correction. The structure is PBEsol's, and in r²SCAN and RPBE it's scaled evenly to that method's own bulk volume, without being relaxed again. The self-consistent run, which gives the work function, has a Gaussian smearing of 0.06 eV, and k-points that span 60 Å or more. In its fixed potential we took the bands and their slopes at 247 k-points in PBEsol. Our own script then continued each level linearly across its cell of that mesh, found the chemical potential at 300 K, and averaged the number of open channels over the electrons' energies. The bulk's values are calculated likewise, along the same direction. The nominal thickness is that of a layer that holds the conductor's atoms at the bulk's mean volume for an atom. The excess energy is at 0 K, over as much of the bulk crystal as its atoms make. 1 fΩ m² is 10⁻¹⁵ Ω m², and one quantum is 77.5 µS.", "structure_found_by": "It's a flat cut through the crystal. It keeps PBEsol's bulk lattice along its plane, in the shortest repeat. PBEsol relaxed all its atoms, both as cut and from a shaken start with no symmetry. The shaken one ended no lower, to within 6 meV, so PBEsol then relaxed the other. Longer repeats and other packings weren't searched, so it needn't be the lowest form, and a real film might reconstruct or break up. PBEsol's relaxation has 0.1 eV of smearing, and k-points that span 40 Å or more. With those it also tried a start with parallel moments and one with mixed signs. As in the bulk, it was relaxed with moments, and the lowest state was kept. The other methods start from its moments. Each method's final run also started from larger moments, whose state is taken, with no further relaxation, if it's over 3 meV lower. Another magnetic order may be lower still.", "tests": "Our sums gave free electrons' exact conductance within 1% in one, two and three dimensions, but they can miscount at a node or a small gap, usually upwards, unless the mesh there is very fine. Several metals' bulk conductances are within about 1% of those that a second code, our DFT code, gave by another method, and CoSi's and CuAl2's within 3%. A finer mesh moved most tested bulks' by at most about 1%. In seven films, of Cu, Ru, Mo, NiAl, MoP, CoSi and NbAs, a cutoff of 600 eV, 5 Å more vacuum, denser k-points or a finer mesh for the bands moved r²SCAN's conductance by at most 1.1%, its excess energy by 0.4% and its work function by 0.03 eV (0.7%). ", "lab_check": "The conductance hasn't been checked against measurements. The work functions missed our check, on 24 clean faces of ten elements, in films of 1.5 nm or more, against Derry, Kern and Worth's recommended values (as arXiv:1902.07811 quotes them). On average r²SCAN's were 0.28 eV (5.9%) off, PBEsol's 0.20 eV (4.2%) and RPBE's 0.41 eV (8.7%), mostly too low, where our mark was 5%. Their changes between faces were 38 to 43% off, against a mark of 35%, though about 89% had the right sign.", "results": {"PBEsol": {"ballistic_conductance_along": {"[1-10]": {"in_quanta_of_2e2_over_h_per_nm_of_width": 36.3, "per_area_of_the_cross_section_per_fOhm_m2": 1.53, "the_bulk's_per_fOhm_m2": 1.9, "over_the_bulk's": 0.804, "quanta_with_the_chemical_potential_shifted_by_eV": {"-0.2": 33.7, "-0.1": 34.8, "+0.1": 39.1, "+0.2": 36.1}, "percent_in_the_up_spin": 34, "conductivity_over_the_bulk's_if_all_states_had_one_lifetime": 0.796}, "[001]": {"in_quanta_of_2e2_over_h_per_nm_of_width": 31.8, "per_area_of_the_cross_section_per_fOhm_m2": 1.34, "the_bulk's_per_fOhm_m2": 1.94, "over_the_bulk's": 0.691, "quanta_with_the_chemical_potential_shifted_by_eV": {"-0.2": 26.8, "-0.1": 29.0, "+0.1": 34.9, "+0.2": 30.3}, "percent_in_the_up_spin": 33, "conductivity_over_the_bulk's_if_all_states_had_one_lifetime": 0.63}}, "density_of_states_at_the_chemical_potential_per_eV_and_atom_of_the_conductor": 1.64, "the_bulk's_density_of_states": 1.67, "work_function_eV": 4.63, "excess_energy_eV_per_atom": 0.19, "excess_energy_per_nominal_surface_J_m2": 2.7, "moments_in_the_atoms'_spheres_muB": {"least": 0.6, "most": 0.75, "sum": 9.63}}, "r²SCAN": {"lengths_scaled_by": 1.0049, "ballistic_conductance_along": {"[1-10]": {"in_quanta_of_2e2_over_h_per_nm_of_width": 36.4, "per_area_of_the_cross_section_per_fOhm_m2": 1.53, "the_bulk's_per_fOhm_m2": 1.7, "over_the_bulk's": 0.901, "quanta_with_the_chemical_potential_shifted_by_eV": {"-0.2": 33.7, "-0.1": 34.8, "+0.1": 36.9, "+0.2": 37.3}, "percent_in_the_up_spin": 38, "conductivity_over_the_bulk's_if_all_states_had_one_lifetime": 0.885}, "[001]": {"in_quanta_of_2e2_over_h_per_nm_of_width": 30.6, "per_area_of_the_cross_section_per_fOhm_m2": 1.29, "the_bulk's_per_fOhm_m2": 1.68, "over_the_bulk's": 0.764, "quanta_with_the_chemical_potential_shifted_by_eV": {"-0.2": 29.1, "-0.1": 30.2, "+0.1": 30.2, "+0.2": 29.9}, "percent_in_the_up_spin": 36, "conductivity_over_the_bulk's_if_all_states_had_one_lifetime": 0.699}}, "density_of_states_at_the_chemical_potential_per_eV_and_atom_of_the_conductor": 1.22, "the_bulk's_density_of_states": 1.2, "work_function_eV": 4.28, "excess_energy_eV_per_atom": 0.179, "excess_energy_per_nominal_surface_J_m2": 2.52, "moments_in_the_atoms'_spheres_muB": {"least": 0.68, "most": 0.87, "sum": 11.21}}, "RPBE": {"lengths_scaled_by": 1.026, "ballistic_conductance_along": {"[1-10]": {"in_quanta_of_2e2_over_h_per_nm_of_width": 35.6, "per_area_of_the_cross_section_per_fOhm_m2": 1.47, "the_bulk's_per_fOhm_m2": 1.74, "over_the_bulk's": 0.841, "quanta_with_the_chemical_potential_shifted_by_eV": {"-0.2": 32.0, "-0.1": 33.8, "+0.1": 37.9, "+0.2": 35.3}, "percent_in_the_up_spin": 33, "conductivity_over_the_bulk's_if_all_states_had_one_lifetime": 0.832}, "[001]": {"in_quanta_of_2e2_over_h_per_nm_of_width": 30.7, "per_area_of_the_cross_section_per_fOhm_m2": 1.26, "the_bulk's_per_fOhm_m2": 1.76, "over_the_bulk's": 0.716, "quanta_with_the_chemical_potential_shifted_by_eV": {"-0.2": 24.6, "-0.1": 27.7, "+0.1": 33.5, "+0.2": 28.5}, "percent_in_the_up_spin": 33, "conductivity_over_the_bulk's_if_all_states_had_one_lifetime": 0.662}}, "density_of_states_at_the_chemical_potential_per_eV_and_atom_of_the_conductor": 1.69, "the_bulk's_density_of_states": 1.73, "work_function_eV": 4.28, "excess_energy_eV_per_atom": 0.148, "excess_energy_per_nominal_surface_J_m2": 2.0, "moments_in_the_atoms'_spheres_muB": {"least": 0.63, "most": 0.77, "sum": 10.05}}}, "agreement_on_the_conductance_per_area": {"[1-10]": {"range_across_methods_as_percent_of_their_mean": 4, "it_is": "below the bulk's in every method"}, "[001]": {"range_across_methods_as_percent_of_their_mean": 6, "it_is": "below the bulk's in every method"}}, "inside_the_film": {"about": "In PBEsol. The shares of the conductance along [1-10] weigh each state by its projections on the atoms' spheres, which favour d orbitals.", "layers": 15, "spacings_of_the_top_layers_in_the_bulk_and_here_A": [[1.224, 1.099], [1.224, 1.26], [1.224, 1.226]], "percent_of_the_conductance_by_layer_from_the_top": [["Ni", 7.0], ["Ni", 7.2], ["Ni", 5.5], ["Ni", 6.8], ["Ni", 6.6], ["Ni", 6.8], ["Ni", 6.8], ["Ni", 6.7], ["Ni", 6.8], ["Ni", 6.8], ["Ni", 6.6], ["Ni", 6.8], ["Ni", 5.5], ["Ni", 7.2], ["Ni", 7.0]]}, "structure_in_PBEsol": {"repeat_A": [[2.4478, 0.0, 0.0], [0.0, 3.4617, 0.0]], "currents'_directions": {"[1-10]": [1.0, 0.0, 0.0], "[001]": [0.0, 1.0, 0.0]}, "atoms_A": [["Ni", 0.0, 0.0, 7.565], ["Ni", 1.224, 1.731, 8.664], ["Ni", 0.0, 0.0, 9.925], ["Ni", 1.224, 1.731, 11.151], ["Ni", 0.0, 0.0, 12.364], ["Ni", 1.224, 1.731, 13.599], ["Ni", 0.0, 0.0, 14.821], ["Ni", 1.224, 1.731, 16.05], ["Ni", 0.0, 0.0, 17.279], ["Ni", 1.224, 1.731, 18.501], ["Ni", 0.0, 0.0, 19.736], ["Ni", 1.224, 1.731, 20.949], ["Ni", 0.0, 0.0, 22.175], ["Ni", 1.224, 1.731, 23.436], ["Ni", 0.0, 0.0, 24.535]], "their_moments_muB": [0.74, 0.63, 0.64, 0.61, 0.62, 0.63, 0.6, 0.63, 0.6, 0.63, 0.62, 0.61, 0.64, 0.63, 0.74]}, "run_times": ["PBEsol relaxation of a bulk crystal, in VASP, 2 runs (1 atoms): 11 to 24 s each on 16 vCPUs (AMD EPYC, Intel Xeon).", "PBEsol bands of a bulk crystal, in VASP (1 atoms): 44 s on 16 vCPUs (AMD EPYC).", "r²SCAN relaxation of a bulk crystal, in VASP, 2 runs (1 atoms): 54 to 55 s each on 16 vCPUs (AMD EPYC, Intel Xeon).", "r²SCAN bands of a bulk crystal, in VASP (1 atoms): 229 s on 16 vCPUs (AMD EPYC).", "RPBE relaxation of a bulk crystal, in VASP, 2 runs (1 atoms): 16 to 18 s each on 16 vCPUs (AMD EPYC, Intel Xeon).", "RPBE bands of a bulk crystal, in VASP (1 atoms): 101 s on 16 vCPUs (AMD EPYC).", "PBEsol relaxation of a film, in VASP, 3 runs (15 atoms): 704 to 2,611 s each on 16 vCPUs (AMD EPYC).", "PBEsol single point of a film, in VASP, 3 runs (15 atoms): 808 to 1,366 s each on 16 vCPUs (AMD EPYC, Intel Xeon).", "PBEsol bands of a film, in VASP (15 atoms): 2,951 s on 16 vCPUs (AMD EPYC).", "PBEsol single point of a bulk crystal, in VASP (1 atoms): 209 s on 16 vCPUs (AMD EPYC).", "r²SCAN bands of a film, in VASP (15 atoms): 8,844 s on 16 vCPUs (Intel Xeon).", "r²SCAN single point of a film, in VASP (15 atoms): 4,224 s on 16 vCPUs (AMD EPYC).", "r²SCAN single point of a bulk crystal, in VASP (1 atoms): 310 s on 16 vCPUs (AMD EPYC).", "RPBE bands of a film, in VASP (15 atoms): 4,552 s on 16 vCPUs (Intel Xeon).", "RPBE single point of a film, in VASP (15 atoms): 1,166 s on 16 vCPUs (Intel Xeon).", "RPBE single point of a bulk crystal, in VASP (1 atoms): 166 s on 16 vCPUs (AMD EPYC)."]}